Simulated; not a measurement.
{"formula": "SrIrSb2", "space_group": "Cmcm", "property": "orbital make-up of the electronic states", "method": {"name": "r²SCAN+rVV10, with Löwdin's projections of the states", "program": "our DFT code", "known_error": "In our tests on 61 crystals, our DFT code and VASP agreed within 0.05 eV on a centre and 1 point on a share nine times in ten, but another choice of orbitals often changes a share by 10 to 60% of itself, and typically moves a centre by 0.1 eV, or by 0.3 for an early metal's d and 0.7 for a metal's p."}, "notes": ["Our DFT code projects the states on free atoms' orbitals, made orthogonal by Löwdin's method, and our own script averages over energy, so counts and shares are approximate.", "A shell's centre is the mean energy of the middle 80% of its filled states, over all its element's atoms, and its marks are the means around their 10% and 90% points. Its count includes its share of the bonds, so a formally empty shell has one too.", "Energies are from the Fermi level, and states are counted down to −12 eV, or −17 for Sb 5s and Sb 5p. A shell may have gaps between its marks, so its centre is a mean and needn't be a level. Weight in a distant band can pull a mark far out, and the centre too.", "Densities of states are of both spins, and are converged to about 5%, except beside narrow peaks and in dips. Those at the Fermi level are averaged over about 0.1 eV, so beside a steep edge they take in its tail.", "The rest of the states lies in shells that aren't named, such as most elements' outer s, or in no orbital, as between the atoms. Most metals' empty p shells aren't projected on, so their neighbours' counts and shares take in part of that weight.", "The empty d shell of Sr is projected on for the shares, and not for the counts.", "The d shell of Sr is wide enough to take in part of the neighbours' states, so its weight at the Fermi level can be too high.", "These states are calculated without spin–orbit coupling, which would split Ir 5d and Sb 5p."], "values": {"filled_shells": {"Ir 5d": {"electrons_per_atom": 8.3, "centre_eV": -3.01, "lower_mark_eV": -5.2, "upper_mark_eV": -1.3}, "Sb 5s": {"electrons_per_atom": 1.7, "centre_eV": -9.99, "lower_mark_eV": -11.7, "upper_mark_eV": -4.6}, "Sb 5p": {"electrons_per_atom": 3.7, "centre_eV": -3.59, "lower_mark_eV": -6.6, "upper_mark_eV": -0.9}}, "states_at_the_fermi_level_per_eV_per_atom": 0.4, "mean_states_per_eV_per_atom_in_ranges_from_the_fermi_level": {"−1.5 to 0 eV": 0.5, "−0.3 to 0 eV": 0.36, "0 to 0.3 eV": 0.42, "0 to 1.5 eV": 0.36}, "shares_at_the_fermi_level_percent": {"Sb 5p": 41, "Ir 5d": 27, "Sr 4d": 16, "Sb 5s": 5, "the rest": 11}, "states_at_the_fermi_level_per_eV_per_atom_of_its_element": {"Sr 4d": 0.25, "Ir 5d": 0.44, "Sb 5s": 0.042, "Sb 5p": 0.33}}, "structure": {"cell": {"a": 4.665, "b": 18.349, "c": 4.808}, "sites": [["Sr", "4c", 0, 0.1092, 0.25], ["Ir", "4c", 0, 0.3143, 0.25], ["Sb", "4c", 0, 0.4546, 0.25], ["Sb", "4c", 0, 0.7478, 0.25]], "relaxed_in": "r²SCAN+rVV10", "starting_structure": "a calculated one from the Alexandria database"}, "ground_state": {"method": "r²SCAN+rVV10", "program": "our DFT code", "energy_above_hull_meV_per_atom": 56, "magnetic_order": "none"}, "notes_on_the_results": {"notes": ["Within 1.5 eV of the Fermi level the density of states, per eV and atom and averaged over about 0.1 eV, is highest (0.68) at the lower end of that range. Within 1.5 eV of the Fermi level it is lowest (0.28) at +1.05 eV."]}, "run_times": {"this_property": ["Our DFT code, r²SCAN+rVV10 single point with density of states, 2 runs (8 atoms, 8×8×8 k-mesh, 3,150-point k-mesh for the density of states): 42 to 45 s each on 16 vCPUs (AMD EPYC).", "Of these, the runs added for the analysis of the shells (methods run: r²SCAN+rVV10) used 11 vCPU-minutes.", "Of these, the runs added for the analysis of the Fermi level (methods run: r²SCAN+rVV10) used 12 vCPU-minutes.", "A calculation may also rest on runs that weren't added for it."]}}